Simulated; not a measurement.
{"formula": "NbNiB3", "space_group": "Cmcm", "property": "Bader charges", "method": {"name": "r²SCAN, with Bader's analysis of the density", "program": "our DFT code", "known_error": "In our tests on over 100 crystals, our DFT code's and VASP's mean charges of an element differed by 0.01 e in the median, and by about 0.3 e at most, in perchlorates, where our DFT code's match a calculation with all the electrons."}, "notes": ["Sites are numbered by element in the order of the structure's list, and are given only where an element's atoms differ by 0.05 e or more.", "A Bader charge is not an oxidation state: in a salt it's usually smaller, and in an alloy it also counts how the atoms share the space.", "Our own script averages the atoms' charges, and gives any maximum of the density on a bond between two like atoms of a non-metal or metalloid to those atoms.", "Electrons between the atoms, as in an electride, count as an atom's unless the density has a maximum there."], "caution": "The crystal's structure or ground state is in some doubt; see the notes after the results.", "values": {"mean_charges_e": {"Nb": 1.47, "Ni": 0.25, "B": -0.57}, "charges_of_unlike_sites_e": {"B1": -0.63, "B2": -0.76, "B3": -0.33}, "mean_basin_volumes_Å3": {"Nb": 10.9, "Ni": 9.8, "B": 7.8}}, "structure": {"cell": {"a": 3.225, "b": 17.903, "c": 3.054}, "sites": [["Nb", "4c", 0, 0.0756, 0.25], ["Ni", "4c", 0, 0.7934, 0.25], ["B", "4c", 0, 0.3717, 0.25], ["B", "4c", 0, 0.4749, 0.25], ["B", "4c", 0, 0.6788, 0.25]], "relaxed_in": "r²SCAN", "starting_structure": "a calculated one from the Open Quantum Materials Database"}, "ground_state": {"method": "r²SCAN", "program": "our DFT code", "energy_above_hull_meV_per_atom": 41, "magnetic_order": "ferromagnetic", "kind_of_order_is_decided_in_this_method": false}, "notes_on_the_results": {"notes": ["The remaining notes are on the crystal's structure and ground state.", "The magnetic order is undecided, since the lowest states are too close to rank with confidence. DFT often gives a metal weak moments that the real one lacks, so this one's may not be real."]}, "run_times": {"this_property": ["Our DFT code, r²SCAN single point with Bader charges (10 atoms, 960 k-points, spin-polarised): 46 s on 16 vCPUs (AMD EPYC)."]}}